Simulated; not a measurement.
{"formula": "BiAsO4", "space_group": "P2_1/c", "property": "point defect", "of": {"defect": "Cl on O's site", "site": ["O", "4e", 0.1629, 0.5035, 0.2372]}, "method": {"name": "r²SCAN supercell at one k-point, searched from several starting structures in PBEsol, relaxed in VASP, given its energies by single points in our DFT code, corrected for its size, and set against HSE06's band edges", "program": "VASP 6.6.1 for the supercells' structures, with our DFT code for their energies, our DFT code for the band edges and the permittivity, and pydefect 0.10.1 for the correction", "known_error": "Twenty donors' levels were 0.15 eV from measured ones on average, but the seven deeper than 0.1 eV were 0.4 off and the worst 1.4; formation energies were 0.5 eV off for Schottky and Frenkel pairs, nearly all in halides, and a like calculation of neutral oxygen vacancies was 0.8 eV off. All those tests but the oxygen vacancies' had VASP's energies for the supercells, and not our DFT code's. The cells weren't relaxed again in our DFT code, which would usually change the energies only slightly."}, "notes": ["Only the nearest neighbours are listed, so longer bonds may be left out. In such a compound of Bi, HSE06's gap may be too wide as well as too narrow, and the levels' depths err with it. The edges' error also passes into the formation energies of charged states, and of those with a shallow or localised carrier.", "The remaining notes are on the crystal's structure and ground state.", "With spin–orbit coupling a gap in r²SCAN is usually too narrow, so it needn't be nearer the real one than the gap without."], "caution": "Some of these results are doubtful; see the notes after them.", "values": {"host_band_gap_eV": 4.82, "stable_charges": [1, -1], "transition_levels": [{"charges": "+1/-1", "above_valence_band_eV": 3.18, "below_conduction_band_eV": 1.64}], "formation_energy_with_fermi_level_at_valence_band_top_eV": {"+1": -0.89, "0": 2.83, "-1": 5.47}, "formation_energy_with_fermi_level_in_mid_gap_eV": 1.52, "growth_for_these_energies": {"favours_the_defect": "most", "chemical_potentials_from_elements_at_0_K_eV": {"Cl": -1.2, "O": -1.58}, "in_equilibrium_with": ["Cl₂ gas at 1000 K and 1 bar", "solid As₂O₃ from the Materials Project", "solid BiOCl from the Materials Project"]}}, "structure": {"cell": {"a": 6.744, "b": 7.206, "c": 8.301, "beta": 126.66}, "sites": [["Bi", "4e", 0.1971, 0.1323, 0.2824], ["As", "4e", 0.3137, 0.6636, 0.202], ["O", "4e", 0.1347, 0.6433, 0.6124], ["O", "4e", 0.1629, 0.5035, 0.2372], ["O", "4e", 0.3599, 0.6018, 0.0267], ["O", "4e", 0.3878, 0.2076, 0.1084]], "relaxed_in": "r²SCAN", "starting_structure": "a measured one from the Crystallography Open Database"}, "ground_state": {"method": "r²SCAN", "program": "our DFT code", "energy_above_hull_meV_per_atom": 0, "magnetic_order": "none"}, "notes_on_the_results": {"notes": ["Charges from +1 to −1 were calculated, in a supercell of 72 atoms whose images lie 9.9 Å apart. There, at one mean-value k-point, away from Γ, VASP relaxed 13 defect structures with PBEsol, and then, with r²SCAN, the best at each charge that the defect held. A relaxation stops, often at its first step in the second functional, once it is predicted to gain under 4 meV more in the first or 8 meV in the second, and that gain is counted. One that runs out of steps may have up to 50 meV left. The size correction (after Kumagai and Oba) uses a static permittivity of 23 to 73 by axis. Of three sites it is on the one that is lowest at a charge of +1, by 0.34 and 0.42 eV in PBEsol. Its other charges were started only there, and on another site its levels may differ. Of the four sites that O has, only three were calculated.", "Aligned by the mean electrostatic potential, HSE06's valence-band top lies 0.63 eV below r²SCAN's, and its conduction-band bottom 0.27 eV above r²SCAN's, whose gap is 3.92 eV with the supercell's settings. These values leave out spin–orbit coupling, which narrows the ground state's gap by 0.48 eV. Unless it is said below, a deep level stays put while those edges move, so its depth changes by that edge's shift.", "The formation energies and levels are from single points in our DFT code with r²SCAN, at the same k-point, on the structures that VASP relaxed: the perfect cell's and the defect's at charges of +1, 0 and −1. The elements' energies are our DFT code's too, as the chemical potentials are. The structures, the spins and the orbitals that decide which states count are VASP's. So are r²SCAN's own gap and band edges above.", "The level (+1/−1) takes more than one electron at once (negative U), and there the charge 0 lies 0.54 eV higher.", "At a charge of +1, it has 1 As at 2.13 Å, where O had 1 As at 1.67 Å, and lies 0.6 Å off the site. At a charge of −1, it has 2 Bi at 2.69 Å, 7 O at 2.82 to 3.21 Å and 1 As at 3.20 Å, where O had 1 As at 1.67 Å, 2 Bi at 2.51 to 2.69 Å and 7 O at 2.71 to 3.15 Å, and one As atom has moved 1.5 Å away from the defect's site.", "Cl₂ and O₂ are taken as no richer than at 1000 K and 1 bar, and all else is at 0 K. With the Fermi level less than 0.89 eV above the valence-band top its energy is below zero, so it would form until it had pushed the Fermi level back. The supercell's shape and volume were held, and the strain around this Cl reaches its images, so the formation energies may be too high or too low.", "Another form of this crystal is 1 meV per atom lower, so this one may be unstable to a distortion that this supercell can't hold.", "The remaining notes are on the crystal's structure and ground state.", "Without spin–orbit coupling, a wide gap in r²SCAN of an oxide of Bi is typically within about 10% of the measured edge of absorption."]}, "run_times": {"this_property": ["Our DFT code, r²SCAN single point, 5 runs: from 14 s (24 atoms, 36 k-points) to 82 s (72 atoms, 1 k-point, spin-polarised) on 4 vCPUs, summing to 3.9 min.", "Our DFT code, HSE06 single point with band energies (24 atoms, 20 k-points, bands at 5 k-points): 2.2 min on 16 vCPUs (AMD EPYC).", "Our DFT code, r²SCAN single point with band energies (24 atoms, 60 k-points, bands at 4 k-points): 23 s on 4 vCPUs (AMD EPYC).", "Our DFT code, r²SCAN DFPT Γ-point phonons, permittivity and Born charges with their ground state (24 atoms, 36 k-points, further k-points of its own for the field's response): 76 s on 16 vCPUs (AMD EPYC).", "pydefect, finite-size charge corrections, 13 runs: 2 to 3 s each on 4 vCPUs (AMD EPYC), summing to 31 s.", "Its runs, timed or not, include those on the perfect crystal, and any on an element, but not those behind its hull of competing phases."]}}